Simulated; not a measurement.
{"formula": "SrCoAs2O7", "space_group": "P2_1/c", "property": "altermagnetism and spin splitting", "method": {"name": "r²SCAN+U (U = 2.3 eV on Co)", "program": "dft", "known_error": "Its classing of a given order agreed with a second analysis for all 137 antiferromagnets in our tests, so it is as sure as the calculated order and structure."}, "notes": ["These values belong to the calculated collinear order, which may well not be the real one, and another order would have others.", "The remaining notes are on the crystal's structure and ground state.", "In our tests on oxides, the gap in r²SCAN with a U missed measured ones by 0.5 eV on average, and was about as often too wide as too narrow.", "r²SCAN+U can choose the wrong magnetic order, or give one to a crystal that really has none."], "caution": "Some of these results are doubtful; see the notes after them.", "structure": {"cell": {"a": 5.54, "b": 8.386, "c": 14.119, "beta": 112.02}, "sites": [["Sr", "4e", 0.0101, 0.1708, 0.22], ["Co", "4e", 0.276, 0.6424, 0.6073], ["As", "4e", 0.3388, 0.1961, 0.0144], ["As", "4e", 0.4183, 0.0241, 0.6636], ["O", "4e", 0.0977, 0.1746, 0.9003], ["O", "4e", 0.1757, 0.0472, 0.7041], ["O", "4e", 0.2724, 0.0996, 0.1068], ["O", "4e", 0.3068, 0.6182, 0.7646], ["O", "4e", 0.3175, 0.1001, 0.5388], ["O", "4e", 0.3544, 0.6558, 0.4746], ["O", "4e", 0.501, 0.6651, 0.1539]], "relaxed_in": "r²SCAN+U (U = 2.3 eV on Co)", "starting_structure": "a measured one from the Crystallography Open Database"}, "values": {"is_altermagnet": false, "largest_spin_moment_within_a_sphere_μB": 2.57, "best_other_order_less_best_altermagnet_meV_per_magnetic_atom": -0.1}, "ground_state": {"method": "r²SCAN+U", "program": "dft", "energy_above_hull_meV_per_atom": 0, "magnetic_order": "antiferromagnetic", "kind_of_order_is_decided_in_this_method": false}, "notes_on_the_results": {"notes": ["In the calculated order, spins are opposed in all of the Co–Co pairs at 4.16 Å and in all at 5.17 Å. The real crystal's pattern can be another.", "It isn't an altermagnet, since an inversion takes one spin's atoms to the other's, which makes the two spins' bands the same at every k-point. Of the orders that were searched, the best altermagnet lies within 0.5 meV per Co of it, which is too close to rank. That compares the best order of each sort on the structure and k-points of the search's rougher runs, and so leaves out what each gains by relaxing.", "The remaining notes are on the crystal's structure and ground state.", "The magnetic order is undecided, since the lowest states are too close to rank with confidence.", "The gap depends on the order: in r²SCAN+U and on the same k-points, another state, with a net moment of 1.5 μB per formula unit, has a gap that is 0.07 eV narrower."]}}